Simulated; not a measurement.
{"formula": "BaAg2GaSn", "space_group": "P4/nmm", "property": "electric field gradients and quadrupole couplings", "method": {"name": "r²SCAN", "program": "dft", "known_error": "In our tests on 74 crystals, 83 quadrupole couplings of various elements lay typically 10% from the measured ones, and within 25% four times in five, though small ones can be far off."}, "notes": ["The gradients are for atoms at rest. Vzz is the tensor's principal value of largest size. A coupling is the size of eQVzz/h, for the isotope's tabulated quadrupole moment Q (Stone, IAEA, INDC(NDS)-0833, 2021). A site's number counts its element's sites in the structure's order.", "Spin–orbit coupling is left out, which can move the gradients at and beside Sn. In our tests it moved some heavy elements' by next to nothing, and Bi's in Bi₂Se₃ by over half."], "caution": "Some of these results are doubtful; see the notes after them.", "structure": {"origin_choice": 2, "cell": {"a": 4.78, "c": 10.973}, "sites": [["Ba", "2c", 0.25, 0.25, 0.2412], ["Ag", "2a", 0.75, 0.25, 0], ["Ag", "2c", 0.25, 0.25, 0.651], ["Ga", "2c", 0.25, 0.25, 0.8937], ["Sn", "2b", 0.75, 0.25, 0.5]], "relaxed_in": "r²SCAN", "starting_structure": "a calculated one from the Open Quantum Materials Database"}, "values": {"sites": {"Ba": {"Vzz_1e21_V_per_m2": 0.0}, "Ag1": {"Vzz_1e21_V_per_m2": 10.0, "asymmetry": 0.0}, "Ag2": {"Vzz_1e21_V_per_m2": -2.05, "asymmetry": 0.0}, "Ga": {"Vzz_1e21_V_per_m2": -2.28, "asymmetry": 0.0, "Vzz_axis": "along c (towards a neighbouring Ag)", "isotope": "69Ga", "quadrupole_coupling_size_MHz": 9.41, "highest_NQR_line_MHz": 4.71}, "Sn": {"Vzz_1e21_V_per_m2": -18.7, "asymmetry": 0.0}}}, "ground_state": {"method": "r²SCAN", "program": "dft", "energy_above_hull_meV_per_atom": 65, "magnetic_order": "none"}, "notes_on_the_results": {"notes": ["By Löwdin's projections, Ga's p orbital along the axis of Vzz holds 0.88 electrons, and the two across it 0.80 each on average. These counts move charge from anions to cations, so they compare only between sites with like neighbours, and to about 0.03 electron. In our tests an imbalance of under 0.2 electron followed the gradient poorly.", "At Ba, Vzz is under 0.005 in size, and is counted as zero.", "At Ag1, Ag2 and Sn, a coarser mesh of k-points may change the gradient by up to a quarter, or by 0.04 × 10²¹ V/m² where it is small."]}, "run_times": {"this_property": ["r²SCAN single point with electric field gradients (10 atoms, 1,568 k-points): 31 s on 16 vCPUs (Intel Xeon).", "r²SCAN single point with electric field gradients (10 atoms, 726 k-points): 53 s on 4 vCPUs (Intel Xeon).", "r²SCAN single point (10 atoms, 384 k-points): 51 s on 4 vCPUs (Intel Xeon).", "Together these used 15 vCPU-minutes."]}}